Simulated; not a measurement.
{"formula": "LaPd2CuGa2", "space_group": "Cmmm", "property": "electric field gradients and quadrupole couplings", "method": {"name": "r²SCAN", "program": "our DFT code", "known_error": "In our tests on 74 crystals, 83 quadrupole couplings of various elements lay typically 10% from the measured ones, and within 25% four times in five, though small ones can be far off."}, "notes": ["The gradients are for atoms at rest. Vzz is the tensor's principal value of largest size. A coupling is the size of eQVzz/h, for the isotope's tabulated quadrupole moment Q (Stone, IAEA, INDC(NDS)-0833, 2021).", "The gradient at Pd is what is left of large parts that cancel. In our repeats of gradients over 0.3 × 10²¹ V/m² that passed our other checks, our DFT code's and VASP's sizes differed by over a quarter at 3 of 36 sites of Pd and 12 of 55 of Pt."], "caution": "Some of these results are doubtful; see the notes after them.", "structure": {"cell": {"a": 5.696, "b": 9.396, "c": 3.984}, "sites": [["La", "2a", 0, 0, 0], ["Pd", "4f", 0.25, 0.25, 0.5], ["Cu", "2c", 0.5, 0, 0.5], ["Ga", "4i", 0, 0.3435, 0]], "relaxed_in": "r²SCAN", "starting_structure": "a calculated one from the Open Quantum Materials Database"}, "values": {"sites": {"La": {"Vzz_1e21_V_per_m2": 5.3, "asymmetry": 0.02, "isotope": "139La", "quadrupole_coupling_size_MHz": 26.4, "highest_NQR_line_MHz": 5.66}, "Pd": {"Vzz_1e21_V_per_m2": 3.72, "asymmetry": 0.91, "isotope": "105Pd", "quadrupole_coupling_size_MHz": 59.4, "highest_NQR_line_MHz": 15.9}, "Cu": {"Vzz_1e21_V_per_m2": -0.8, "asymmetry": 0.04, "Vzz_axis": "along b", "isotope": "63Cu", "quadrupole_coupling_size_MHz": 4.26, "highest_NQR_line_MHz": 2.13}, "Ga": {"Vzz_1e21_V_per_m2": -6.63, "asymmetry": 0.13, "isotope": "69Ga", "quadrupole_coupling_size_MHz": 27.4, "highest_NQR_line_MHz": 13.8}}}, "ground_state": {"method": "r²SCAN", "program": "our DFT code", "energy_above_hull_meV_per_atom": 65, "magnetic_order": "none"}, "notes_on_the_results": {"notes": ["By Löwdin's projections, Cu's d orbitals hold 9.71 electrons, and dxy + dx²−y² − (dxz + dyz)/2 − dz² is +0.01, with z along the axis of Vzz. These counts move charge from anions to cations, so they compare only between sites with like neighbours, and to about 0.03 electron. A positive imbalance makes Vzz more positive, but uneven p orbitals, which aren't counted, often outweigh it.", "At La, Pd and Ga, a coarser mesh of k-points may change the gradient by up to a quarter, or by 0.04 × 10²¹ V/m² where it is small.", "Where the asymmetry is near 1, Vzz's sign and axis say little."]}, "run_times": {"this_property": ["Our DFT code, r²SCAN single point with electric field gradients, 2 runs (6 atoms): 13 s (1,872 k-points) and 26 s (3,600 k-points) on 16 vCPUs (AMD EPYC).", "Our DFT code, r²SCAN single point (6 atoms, 864 k-points): 20 s on 4 vCPUs (AMD EPYC).", "Together these used 12 vCPU-minutes."]}}